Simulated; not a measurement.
{"formula": "BaSrCu2Sn4", "space_group": "Amm2", "property": "Mössbauer parameters", "of": {"nucleus": "119Sn"}, "method": {"name": "r²SCAN", "program": "dft", "known_error": "In our tests its isomer shifts missed 27 measured ones by 0.12 mm/s on average, and its splittings were typically a quarter off, and too large for tin(II)."}, "notes": ["The parameters are for atoms at rest. Velocities are for the γ ray of 23.87 keV. The splitting has the sign of eQVzz, for the excited level's tabulated quadrupole moment Q of −132 mb (Stone, IAEA, INDC(NDS)-0833, 2021). A site's number counts its element's sites in the structure's order.", "The isomer shift is against CaSnO₃ or SnO₂, from the density at the nucleus by a straight line that is fitted to the measured shifts of 27 sites. How well it ranks similar crystals hasn't been tested.", "Spin–orbit coupling is left out, which can move the gradients at and beside Sn. In our tests it moved some heavy elements' by next to nothing, and Bi's in Bi₂Se₃ by over half."], "structure": {"cell": {"a": 4.604, "b": 4.719, "c": 19.464}, "sites": [["Ba", "2a", 0, 0, 0], ["Sr", "2b", 0.5, 0, 0.217], ["Cu", "2a", 0, 0, 0.7866], ["Cu", "2b", 0.5, 0, 0.4316], ["Sn", "2a", 0, 0, 0.3575], ["Sn", "2a", 0, 0, 0.6543], ["Sn", "2b", 0.5, 0, 0.568], ["Sn", "2b", 0.5, 0, 0.8571]], "relaxed_in": "r²SCAN", "starting_structure": "a calculated one from the Open Quantum Materials Database"}, "values": {"sites": {"Sn1": {"isomer_shift_mm_per_s": 2.09, "quadrupole_splitting_mm_per_s": 1.59, "Vzz_1e21_V_per_m2": -19.1, "asymmetry": 0.12, "Vzz_axis": "along c"}, "Sn2": {"isomer_shift_mm_per_s": 1.96, "quadrupole_splitting_mm_per_s": -0.76, "Vzz_1e21_V_per_m2": 9.16, "asymmetry": 0.15, "Vzz_axis": "along a"}, "Sn3": {"isomer_shift_mm_per_s": 2.0, "quadrupole_splitting_mm_per_s": -0.72, "Vzz_1e21_V_per_m2": 8.44, "asymmetry": 0.42, "Vzz_axis": "along a"}, "Sn4": {"isomer_shift_mm_per_s": 2.08, "quadrupole_splitting_mm_per_s": 1.61, "Vzz_1e21_V_per_m2": -19.0, "asymmetry": 0.39, "Vzz_axis": "along c"}}, "mean_isomer_shift_mm_per_s": 2.03}, "ground_state": {"method": "r²SCAN", "program": "dft", "energy_above_hull_meV_per_atom": 15, "magnetic_order": "none"}, "notes_on_the_results": {"notes": ["By Löwdin's projections, Sn1's valence shell holds 1.49 s and 2.90 p electrons, of which the p orbital along the axis of Vzz holds 1.15 electrons, and the two across it 0.87 each on average; Sn2's valence shell holds 1.36 s and 2.92 p electrons, of which the p orbital along the axis of Vzz holds 0.85 electrons, and the two across it 1.04 each on average; Sn4's valence shell holds 1.48 s and 2.91 p electrons, of which the p orbital along the axis of Vzz holds 1.15 electrons, and the two across it 0.88 each on average. These counts move charge from anions to cations, so they compare only between sites with like neighbours, and to about 0.03 electron. In our tests such counts followed large changes of a gradient, but not always those of about 10%. In a few test crystals an s electron was worth about +3.6 mm/s of shift, and a p electron −0.4."]}, "run_times": {"this_property": ["r²SCAN single point with electric field gradients, 2 runs (8 atoms): 29 s (896 k-points) and 49 s (1,872 k-points) on 16 vCPUs (AMD EPYC).", "r²SCAN single point (8 atoms, 448 k-points): 69 s on 4 vCPUs (AMD EPYC).", "Together these used 25 vCPU-minutes."]}}